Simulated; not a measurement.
{"formula": "MgGa2SnN4", "space_group": "I-42m", "property": "band gap under pressure", "method": {"name": "r²SCAN, from cells of slightly less and more volume with the shape and atoms relaxed, at 0 K", "program": "dft", "known_error": "In our tests of r²SCAN on nine mostly stiff crystals without moments, the gap's dE/d ln V was on average 1.0 eV from the measured one and its dE/dP 7 meV per GPa, though a soft crystal's error per GPa can be many times that."}, "notes": ["The slopes leave out spin–orbit coupling, which can change them.", "The remaining notes are on the crystal's structure and ground state.", "The gap in r²SCAN is typically 20 to 30% too narrow, by our tests."], "values": {"gap_slope_with_pressure_meV_per_GPa": 31.9, "gap_slope_with_log_volume_eV": -5.2, "least_direct_gap_slope_with_log_volume_eV": -5.2, "hydrostatic_bulk_modulus_GPa": 163}, "structure": {"cell": {"a": 4.642, "c": 9.333}, "sites": [["Mg", "2a", 0, 0, 0], ["Ga", "4d", 0, 0.5, 0.25], ["Sn", "2b", 0, 0, 0.5], ["N", "8i", 0.2499, 0.2499, 0.1336]], "relaxed_in": "r²SCAN", "starting_structure": "a calculated one from the Alexandria database"}, "ground_state": {"method": "r²SCAN", "program": "dft", "energy_above_hull_meV_per_atom": 44, "band_gap_eV": 1.65, "band_gap_with_spin_orbit_eV": 1.65, "magnetic_order": "none"}, "notes_on_the_results": {"notes": ["With 2% less and more volume (steps of 0.02 in ln V), and the shape and atoms relaxed, the pressure changes by +3.40 and −3.13 GPa, which is a bulk modulus of 163 GPa. Each 1% of volume changes a by 0.35% and c by 0.29%.", "The r²SCAN gap changes by +104 meV when squeezed and by −104 meV when stretched, so dE/d ln V is −5.20 eV and dE/dP is 31.9 meV per GPa.", "The gap stays direct, so the least direct gap has nearly the same slope."]}, "run_times": {"this_property": ["r²SCAN relaxation in a fixed cell, 5 runs (8 atoms, 400 k-points): from 10 s (1 step) to 19 s (3 steps) on 4 vCPUs (AMD EPYC), summing to 60 s.", "r²SCAN single point with band energies, 3 runs (8 atoms, 5×5×5 k-mesh, bands at 39 k-points): 6 s each on 4 vCPUs (AMD EPYC), summing to 18 s.", "Together these used 5.2 vCPU-minutes."]}}